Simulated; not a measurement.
{"formula": "AlWO4", "space_group": "C2/m", "property": "Seebeck coefficient against doping and temperature", "of": {"carriers": "electrons"}, "method": {"name": "Boltzmann equation at a constant relaxation time, on HSE06's bands with spin–orbit coupling, as our own script fitted them to its levels and r²SCAN's", "program": "The DFT code and BoltzTraP2 26.3.1", "known_error": "In our only tests with gaps over 1 eV in r²SCAN, on three oxides and TiCoSb, whose gaps reach 2.2 eV, it fell short of all 14 measured coefficients, typically by a third."}, "notes": ["BoltzTraP2 interpolated the bands from 209 k-points that symmetry leaves distinct, and misses further points near the edges by about 1 meV.", "Each mass is that of one parabolic band with as many electrons and the same conductivity or Seebeck coefficient.", "The values without an axis are for grains of all orientations side by side. In so low a symmetry the axes are the conductivity's principal ones, which are found anew at each doping and temperature.", "While one sign of carrier conducts, the coefficient depends on how the relaxation time changes with energy, and not on its length. The second set of values has scattering in proportion to the density of states, which in doped crystals missed measurements by more, nearly always falling short, and sometimes had the wrong sign.", "Doping only moves the Fermi level in the static crystal's bands, which is crude at 10²¹ per cm³. Phonon drag and polarons are left out, and whether the crystal can be so doped or so heated isn't calculated.", "The remaining notes are on the crystal's structure and ground state.", "In our tests on oxides, the gap in r²SCAN with a U missed measured ones by 0.5 eV on average, and was about as often too wide as too narrow."], "caution": "Some of these results are doubtful; see the notes after them.", "structure": {"cell": {"a": 9.114, "b": 5.726, "c": 4.562, "beta": 92.34}, "sites": [["Al", "4i", 0.2393, 0, 0.5108], ["W", "4g", 0, 0.2721, 0], ["O", "4i", 0.0973, 0, 0.8007], ["O", "4i", 0.385, 0, 0.2221], ["O", "8j", 0.1506, 0.2544, 0.3027]], "relaxed_in": "r²SCAN+U (U = 3 eV on W)", "starting_structure": "a measured one from the Crystallography Open Database"}, "values": {"net_doping_per_cm3": [1e+18, 1e+19, 1e+20, 1e+21], "seebeck_coefficient_microvolt_per_K": {"300 K": [-731, -532, -334, -137], "600 K": [-785, -587, -388, -190], "900 K": [-814, -616, -417, -218]}, "seebeck_coefficient_with_scattering_by_density_of_states_microvolt_per_K": {"300 K": [-718, -520, -323, -135], "600 K": [-781, -583, -384, -187], "900 K": [-816, -618, -419, -222]}, "seebeck_coefficient_by_axis_microvolt_per_K": {"best conducting": {"300 K": [-733, -534, -336, -141], "600 K": [-790, -591, -393, -194], "900 K": [-816, -618, -419, -219]}, "second": {"300 K": [-720, -521, -323, -139], "600 K": [-789, -590, -392, -193], "900 K": [-820, -622, -423, -224]}, "third": {"300 K": [-738, -539, -340, -126], "600 K": [-772, -574, -375, -176], "900 K": [-803, -604, -406, -207]}}, "conductivity_over_relaxation_time_1e18_per_ohm_m_s": {"300 K": [0.0081, 0.081, 0.81, 8.0], "600 K": [0.0077, 0.077, 0.77, 7.5], "900 K": [0.0072, 0.072, 0.72, 7.0]}, "conductivity_over_relaxation_time_by_axis_1e18_per_ohm_m_s": {"best conducting": {"300 K": [0.012, 0.12, 1.2, 12], "600 K": [0.012, 0.12, 1.2, 12], "900 K": [0.011, 0.11, 1.1, 11]}, "second": {"300 K": [0.0063, 0.063, 0.63, 6.1], "600 K": [0.0059, 0.059, 0.59, 5.8], "900 K": [0.0056, 0.056, 0.56, 5.5]}, "third": {"300 K": [0.006, 0.06, 0.6, 5.8], "600 K": [0.0054, 0.054, 0.54, 5.1], "900 K": [0.0048, 0.048, 0.48, 4.5]}}, "fermi_level_above_the_conduction_band_bottom_eV": {"300 K": [-0.16, -0.1, -0.04, 0.04], "600 K": [-0.37, -0.25, -0.13, 0.01], "900 K": [-0.59, -0.41, -0.23, -0.03]}, "conductivity_mass_in_electron_masses": {"300 K": [3.5, 3.5, 3.5, 3.5], "600 K": [3.7, 3.7, 3.7, 3.8], "900 K": [3.9, 3.9, 3.9, 4.0]}, "seebeck_mass_in_electron_masses": {"300 K": [6.3, 6.3, 6.2, 5.4], "600 K": [4.8, 4.8, 4.7, 4.4], "900 K": [4.0, 4.0, 4.0, 3.7]}, "highest_power_factor_over_relaxation_time_1e10_W_per_m_K2_s": {"300 K": 16, "600 K": 27, "900 K": 33}, "doping_at_that_power_factor_per_cm3": {"300 K": 7e+20, "600 K": 1e+21, "900 K": 1e+21}, "seebeck_coefficient_at_that_power_factor_microvolt_per_K": {"300 K": -173, "600 K": -190, "900 K": -218}, "gap_of_these_bands_eV": 2.3}, "ground_state": {"method": "r²SCAN+U", "program": "dft", "energy_above_hull_meV_per_atom": 0, "magnetic_order": "none"}, "notes_on_the_results": {"notes": ["The bands are r²SCAN's, corrected by a fit to HSE06's own levels at 60 k-points. Near the edges the fit misses a point that is left out of it by about 1 meV, on average.", "The bands have a gap of 2.30 eV, against a gap of 1.38 eV in r²SCAN with spin–orbit coupling.", "Within 0.3 eV of their bottom, the conduction bands have minima at a point near k = (0, 0.29, 0.5) (2 valleys). Here k is in the reciprocal axes of the conventional cell. Valleys with a barrier of under 15 meV between them count as one.", "The highest power factor is sought among the dopings of 10¹⁷ to 10²¹ per cm³ that give the coefficient the carriers' own sign, and leave the Fermi level within 0.5 eV of the gap. At 600 and 900 K it is still rising at one of those limits.", "The remaining notes are on the crystal's structure and ground state.", "Two compounds that might be among its lowest competing phases, W₈O₂₁ (from the Materials Project, space group Pbam, with 116 atoms in its primitive cell) and W₂₅O₇₃ (from the Materials Project, space group P2/c, with 196 atoms in its primitive cell), went uncalculated, so the energy above the hull may be too low."]}, "run_times": {"this_property": ["r²SCAN single point, 2 runs (12 atoms): 3 s (80 k-points) and 8 s (320 k-points) on 4 vCPUs (AMD EPYC).", "r²SCAN single point with band energies, 3 runs (12 atoms, 80 k-points): from 4 s (bands at 9 k-points) to 10 s (bands at 119 k-points) on 4 vCPUs (AMD EPYC), summing to 20 s.", "r²SCAN+SOC single point with band energies, 4 runs (12 atoms, 80 k-points): from 12 s (bands at 4 k-points) to 64 s (bands at 154 k-points) on 16 vCPUs (Intel Xeon), summing to 2.3 min.", "Gaussian-process model of a hybrid's correction to the bands, 3 runs: 2 s each on 4 vCPUs (AMD EPYC), summing to 6 s.", "HSE06+SOC single point with band energies, 2 runs (12 atoms, 36 k-points, light settings): 3.8 min (bands at 20 k-points) and 7.5 min (bands at 26 k-points) on 16 vCPUs.", "BoltzTraP2, band interpolation and Boltzmann transport (12 atoms, 4 bands, 209 irreducible k-points): 5 s on 4 vCPUs (AMD EPYC).", "BoltzTraP2, band interpolation and search for valleys (12 atoms, 4 bands, 209 irreducible k-points): 2 s on 4 vCPUs (AMD EPYC).", "Together these used 3.7 vCPU-hours."]}}